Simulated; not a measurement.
{"formula": "Sr2RhIr3Si4", "space_group": "P-4m2", "property": "orbital make-up of the electronic states", "method": {"name": "r²SCAN, with Löwdin's projections of the states", "program": "our DFT code", "known_error": "In our tests on 61 crystals, our DFT code and VASP agreed within 0.05 eV on a centre and 1 point on a share nine times in ten, but another choice of orbitals often changes a share by 10 to 60% of itself, and typically moves a centre by 0.1 eV, or by 0.3 for an early metal's d and 0.7 for a metal's p."}, "notes": ["Our DFT code projects the states on free atoms' orbitals, made orthogonal by Löwdin's method, and our own script averages over energy, so counts and shares are approximate.", "A shell's centre is the mean energy of the middle 80% of its filled states, over all its element's atoms, and its marks are the means around their 10% and 90% points. Its count includes its share of the bonds, so a formally empty shell has one too.", "Energies are from the Fermi level, and states are counted down to −12 eV, or −17 for Si 3p. A shell may have gaps between its marks, so its centre is a mean and needn't be a level. Weight in a distant band can pull a mark far out, and the centre too.", "Densities of states are of both spins, and are converged to about 5%, except beside narrow peaks and in dips. Those at the Fermi level are averaged over about 0.1 eV, so beside a steep edge they take in its tail.", "The rest of the states lies in shells that aren't named, such as most elements' outer s, or in no orbital, as between the atoms. Most metals' empty p shells aren't projected on, so their neighbours' counts and shares take in part of that weight.", "The empty d shell of Sr is projected on for the shares, and not for the counts.", "The d shell of Sr is wide enough to take in part of the neighbours' states, so its weight at the Fermi level can be too high.", "These states are calculated without spin–orbit coupling, which would split Ir 5d."], "values": {"filled_shells": {"Rh 4d": {"electrons_per_atom": 8.5, "centre_eV": -3.24, "lower_mark_eV": -5.5, "upper_mark_eV": -1.7}, "Ir 5d": {"electrons_per_atom": 8.2, "centre_eV": -3.31, "lower_mark_eV": -5.6, "upper_mark_eV": -1.5}, "Si 3p": {"electrons_per_atom": 2.8, "centre_eV": -4.02, "lower_mark_eV": -6.6, "upper_mark_eV": -0.8}}, "states_at_the_fermi_level_per_eV_per_atom": 0.42, "mean_states_per_eV_per_atom_in_ranges_from_the_fermi_level": {"−1.5 to 0 eV": 0.39, "−0.3 to 0 eV": 0.39, "0 to 0.3 eV": 0.51, "0 to 1.5 eV": 0.47}, "shares_at_the_fermi_level_percent": {"Si 3p": 33, "Ir 5d": 30, "Sr 4d": 17, "Rh 4d": 6, "the rest": 13}, "states_at_the_fermi_level_per_eV_per_atom_of_its_element": {"Sr 4d": 0.36, "Rh 4d": 0.24, "Ir 5d": 0.42, "Si 3p": 0.34}}, "structure": {"cell": {"a": 4.183, "c": 10.057}, "sites": [["Sr", "2g", 0, 0.5, 0.252], ["Rh", "1a", 0, 0, 0], ["Ir", "1b", 0.5, 0.5, 0], ["Ir", "2g", 0, 0.5, 0.6246], ["Si", "1c", 0.5, 0.5, 0.5], ["Si", "1d", 0, 0, 0.5], ["Si", "2g", 0, 0.5, 0.8779]], "relaxed_in": "r²SCAN", "starting_structure": "a calculated one from the Alexandria database"}, "ground_state": {"method": "r²SCAN", "program": "our DFT code", "energy_above_hull_meV_per_atom": 73, "magnetic_order": "none"}, "notes_on_the_results": {"notes": ["Within 1.5 eV of the Fermi level the density of states, per eV and atom and averaged over about 0.1 eV, is highest (0.54) at +0.20 eV. Within 1.5 eV of the Fermi level it is lowest (0.35) at −1.40 eV."]}, "run_times": {"this_property": ["Our DFT code, r²SCAN single point with density of states, 2 runs (10 atoms, 324 k-points, 1,792-point k-mesh for the density of states): 24 to 27 s each on 16 vCPUs (AMD EPYC).", "Of these, the runs added for the analysis of the shells (methods run: r²SCAN) used 6.4 vCPU-minutes.", "Of these, the runs added for the analysis of the Fermi level (methods run: r²SCAN) used 7.2 vCPU-minutes.", "A calculation may also rest on runs that weren't added for it."]}}